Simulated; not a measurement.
{"formula": "Rb3Ge2Cl7", "space_group": "I4/mmm", "property": "effective masses", "method": {"name": "r²SCAN+rVV10 without spin–orbit coupling or phonons, as the bare bands' conductivity masses, averaged over each edge's carriers at 300 K", "program": "The DFT code and BoltzTraP2 26.3.1", "known_error": "In our tests against HSE06 with spin–orbit coupling, r²SCAN's mean masses were 8% off for the electrons of 12 semiconductors and 13% off for the holes of nine, which were mostly too light."}, "notes": ["A carrier's mass is the harmonic mean over directions.", "The distance to the next band is the least at one k-point, among the states within 0.1 eV of the edge.", "Values are capped at 50 mₑ. A heavier mass is only rough, and the interpolation's noise can make it far too light.", "Coordinates of k are in the reciprocal axes of the conventional cell.", "The remaining notes are on the crystal's structure and ground state.", "The gap of a halide in r²SCAN+rVV10 is typically 25 to 35% too narrow, by our tests."], "values": {"electron_mass_mₑ": 0.3, "electron_masses_by_direction_mₑ": {"in the ab plane": 0.2, "along c": 13}, "electron_density_of_states_mass_mₑ": 0.96, "effective_density_of_conduction_states_at_300_K_per_cm3": 2.4e+19, "conduction_bottom_at": "zone-boundary point k = (0.5, 0.5, 0)", "distance_to_the_next_conduction_band_eV": 0.0, "hole_mass_mₑ": 0.17, "hole_masses_by_direction_mₑ": {"in the ab plane": 0.12, "along c": "over 50"}, "hole_density_of_states_mass_mₑ": 0.5, "effective_density_of_valence_states_at_300_K_per_cm3": 9e+18, "valence_top_at": "zone-boundary point k = (0.5, 0.5, 0)", "distance_to_the_next_valence_band_eV": 0.52}, "structure": {"cell": {"a": 5.173, "c": 26.547}, "sites": [["Rb", "2a", 0, 0, 0], ["Rb", "4e", 0, 0, 0.1809], ["Ge", "4e", 0, 0, 0.3999], ["Cl", "2b", 0, 0, 0.5], ["Cl", "4e", 0, 0, 0.3023], ["Cl", "8g", 0, 0.5, 0.0971]], "relaxed_in": "r²SCAN+rVV10", "starting_structure": "a calculated one from the Alexandria database"}, "ground_state": {"method": "r²SCAN+rVV10", "program": "dft", "energy_above_hull_meV_per_atom": 38, "magnetic_order": "none"}, "notes_on_the_results": {"notes": ["Holes, whose edge lies at the zone-boundary point k = (0.5, 0.5, 0): 0.12 mₑ in the ab plane and 29000 along c, with a harmonic mean of 0.17. Their density-of-states mass, with all bands and valleys, is 0.50 mₑ. At the edge's own wavevector, the next band lies 0.53 eV lower. Among the states within 0.1 eV of the edge, that vertical distance falls to about 0.52 eV."]}, "run_times": {"this_property": ["r²SCAN+rVV10 single point with band energies, 2 runs (12 atoms, 25 k-points): 9 s (bands at 2 k-points) and 19 s (bands at 22 k-points) on 4 vCPUs (Intel Xeon).", "r²SCAN+rVV10 single point with band energies, 5 runs (12 atoms, 25 k-points): from 11 s (bands at 64 k-points) to 29 s (bands at 320 k-points) on 16 vCPUs (Intel Xeon), summing to 84 s.", "BoltzTraP2, band interpolation and Boltzmann transport (12 atoms, 5 bands, 449 irreducible k-points): 10 s on 4 vCPUs (AMD EPYC).", "Together these used 25 vCPU-minutes."]}}